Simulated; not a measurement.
{"formula": "NbCo3", "space_group": "P6_3mc", "property": "relaxed structure and ground state", "method": {"name": "rev-vdW-DF2", "program": "VASP 6.6.1", "in_general": "The crystal is relaxed with density functional theory in VASP, a plane-wave PAW code, using rev-vdW-DF2, a nonlocal van der Waals functional, with spin. DFT starts from a learned potential's guess (PET-MAD or PET-OMat) where that lies near the starting structure, and from the starting structure too where the guess goes far. A few collinear magnetic orders are tried wherever a moment survives, and the relaxation keeps the starting symmetry unless such an order lowers it. All this is at 0 K, for perfectly ordered crystals, without zero-point energy, spin–orbit coupling or a Hubbard U. VASP gives the energies, forces and stresses, and our own optimiser moves the atoms and the cell, with the stress corrected for the finite cutoff.", "caveats": ["This functional's exchange is a GGA's, which makes a magnetic insulator's gap far too narrow, or closes it. In our test rev-vdW-DF2 gave NiCl₂ 1.0 eV, where HSE06 gave 4.2.", "The real crystal is a Laves phase of the MgNi₂ type, with Co on a quarter of the Nb sites. This is an ordered model of it."]}, "notes": ["This functional's exchange is a GGA's, which makes a magnetic insulator's gap far too narrow, or closes it. In our test rev-vdW-DF2 gave NiCl₂ 1.0 eV, where HSE06 gave 4.2."], "structure": {"cell": {"a": 4.678, "c": 15.321}, "sites": [["Nb", "2a", 0, 0, 0], ["Nb", "2a", 0, 0, 0.1888], ["Nb", "2b", "1/3", "2/3", 0.2716], ["Co", "2b", "1/3", "2/3", 0.4513], ["Co", "2b", "1/3", "2/3", 0.7249], ["Co", "2b", "1/3", "2/3", 0.9731], ["Co", "6c", 0.1649, 0.8351, 0.8507], ["Co", "6c", 0.4999, 0.5001, 0.5995]], "relaxed_in": "rev-vdW-DF2", "starting_structure": "a calculated one from the Materials Project", "before_relaxation": {"space_group": "P6_3mc", "cell": {"a": 4.72, "c": 15.472}, "sites": [["Nb", "2a", 0, 0, 0], ["Nb", "2a", 0, 0, 0.19], ["Nb", "2b", "1/3", "2/3", 0.2693], ["Co", "2b", "1/3", "2/3", 0.4484], ["Co", "2b", "1/3", "2/3", 0.7239], ["Co", "2b", "1/3", "2/3", 0.9725], ["Co", "6c", 0.1648, 0.8352, 0.8505], ["Co", "6c", 0.4997, 0.5003, 0.5988]]}}, "values": {"volume_Å3_per_atom": 12.1, "density_g_per_cm3": 9.26, "formation_energy_eV_per_atom": -0.119, "band_gap_eV": 0.0, "magnetic_order": "ferromagnetic", "net_spin_moment_μB_per_formula_unit": 1.89, "largest_atomic_spin_moment_μB": 1.36}, "notes_on_the_results": {"notes": ["Relaxed NbCo₃: space group P6_3mc, 24 atoms in the primitive cell, 12.10 Å³ per atom, 9.26 g/cm³", "Neighbours: Nb1 has 15 Co at 2.65 to 2.80 Å and 1 Nb at 2.89 Å. Nb2 has 12 Co (6 at 2.71, 3 at 2.76 and 3 at 2.82 Å) and 4 Nb (1 at 2.89 and 3 at 2.98 Å). Nb3 has 13 Co at 2.63 to 2.96 Å and 3 Nb at 2.98 Å. Co1 has 12 Co (3 at 2.64, 3 at 2.72 and 6 at 2.80 Å) and 4 Nb (1 at 2.75 and 3 at 2.80 Å). Co2 has 6 Co (3 at 2.35 and 3 at 2.36 Å) and 6 Nb (3 at 2.76 and 3 at 2.79 Å) [icosahedron]. Co3 has 9 Co (3 at 2.32, 3 at 2.36 and 3 at 2.72 Å) and 3 Nb at 2.73 Å [icosahedron]. Co4 has 8 Co (6 at 2.31 to 2.36 and 2 at 2.80 Å) and 4 Nb (2 at 2.63, 1 at 2.65 and 1 at 2.82 Å) [icosahedron]. Co5 has 7 Co at 2.34 to 2.64 Å and 5 Nb (2 at 2.71, 2 at 2.79 and 1 at 2.96 Å) [icosahedron].", "Formation energy: −0.119 eV per atom, from bcc Nb (space group Im-3m) and ferromagnetic hcp Co (space group P6_3/mmc).", "Magnetism: undecided, since the lowest states are too close to rank with confidence. One has opposed spins and no net moment, and the results here are for another, which is ferromagnetic, with a net moment of 1.89 μB per formula unit (μ₀M = 0.456 T). The moments within atomic spheres, whose radii are about 0.4 of each atom's shortest bond and so grow with it, are Nb1 −0.17, Nb2 −0.16, Nb3 −0.20, Co1 1.36, Co2 0.64, Co3 0.90, Co4 0.61, Co5 0.65 μB.", "This is the lowest state found from 39 collinear starts. On the structure relaxed from parallel spins, rougher runs with fewer k-points give the states these energies in meV per Co, by the share of pairs that are opposed: parallel, 0; none of Co5–Co5 at 2.34 Å, half of Co2–Co5 at 2.35 Å and none of Co1–Co5 at 2.64 Å, +1.7; none of Co5–Co5 at 2.34 Å, all of Co2–Co5 at 2.35 Å and none of Co1–Co5 at 2.64 Å, +3.7. With each relaxed and with the full k-points, the best other state lies 1.2 meV per Co higher. The list leaves out further states, from +11.1 up.", "Band gap (rev-vdW-DF2): none, so it is a metal. The density of states at the Fermi level, averaged over about 0.1 eV, is 1.43 per eV per atom. Its spin polarisation is 47%, in favour of the minority spin."]}, "run_times": {"this_calculation": ["The learned potential PET-OMat, first guess at the structure, which DFT may not use (24 atoms): 7 s on 4 vCPUs (Intel Xeon).", "VASP, rev-vdW-DF2 single point, 47 runs: from 4.0 min (24 atoms, 98 k-points, light settings) to 6.1 h (48 atoms, 48 k-points, spin-polarised, light settings) on 32 vCPUs, summing to 30 h.", "The learned potential PET-OMat, finite-difference Hessian to precondition DFT's relaxation, 5 runs: from 7 s to 19 s (both of those: 24 atoms) on 4 vCPUs, summing to 72 s.", "VASP, rev-vdW-DF2 relaxation, 5 runs (spin-polarised): from 74 min (24 atoms, 243 k-points, 3 steps) to 8.1 h (48 atoms, 162 k-points, 3 steps) on 32 vCPUs, summing to 18 h.", "VASP, rev-vdW-DF2 single point with band energies, 2 runs (24 atoms, 324 k-points, bands at 63 k-points, spin-polarised): 89 min to 2.2 h each on 32 vCPUs.", "Together these used 1649 vCPU-hours."]}}